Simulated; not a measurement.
{"title": "Cl₂ breaking the Ge–Ge back bond of (*Ge)(*GeH)₂GeCl, on Ge(110), with one H on each top Ge atom", "sort": "cleavage of a back bond", "process": "chemical etching, by neutral molecules or atoms in a vacuum, with no ions, light or solvent", "equation": "(*Ge)(*GeH)₂GeCl + Cl₂(g) → (*GeH)₂GeCl₂ + *GeCl", "notation": "A star marks an atom that is bound to the rest of the solid, a dot a dangling bond, and (g) one molecule or atom in the gas.", "surface": "Ge(110), with one H on each top Ge atom. On the reacting Ge atom, Cl took the place of H.", "molecules": ["Cl₂, chlorine"], "series": [{"series": "A molecule breaks one of a surface atom's bonds (the proton's relay: none; the surface: Ge(110), with one H on each top Ge atom; the site: 1; the bond: to *Ge (a back bond); the atom's end groups: Cl; the atom's bonds to the solid: 3)", "what_changes": "the etchant", "here": "Cl₂"}, {"series": "A molecule breaks one of a surface atom's bonds (the etchant: Cl₂; the proton's relay: none; the surface: Ge(110), with one H on each top Ge atom; the site: 1; the atom's end groups: Cl; the atom's bonds to the solid: 3; the kind of bond: one to the solid)", "what_changes": "the bond", "here": "to *Ge (a back bond)"}, {"series": "A molecule breaks one of a surface atom's bonds (the etchant: Cl₂; the proton's relay: none; the surface: Ge(110), with one H on each top Ge atom; the site: 1; the bond: to *Ge (a back bond); the atom's bonds to the solid: 3)", "what_changes": "the atom's end groups", "here": "Cl"}, {"series": "A molecule breaks one of a surface atom's bonds (the etchant: Cl₂; the proton's relay: none; the atom's end groups: Cl; the atom's bonds to the solid: 3; the kind of bond: one to the solid)", "what_changes": "the surface and its site, and where an atom has unlike bonds the one that breaks", "here": "Ge(110), with one H on each top Ge atom; site 1; (*Ge)(*GeH)₂GeCl; bond to *Ge (a back bond)"}, {"series": "A molecule breaks one of a surface atom's bonds (the etchant: Cl₂; the proton's relay: none; the surface: Ge(110), with one H on each top Ge atom; the site: 1; the atom's end groups at first: Cl; the kind of bond: one to the solid; the earlier steps' gas: HCl)", "what_changes": "the number of earlier steps on that atom, and where an atom has unlike bonds the one that breaks", "here": "0, (*Ge)(*GeH)₂GeCl, bond to *Ge (a back bond)"}, {"series": "A molecule breaks one of a surface atom's bonds (the etchant: X₂; the proton's relay: none; the surface: Ge(110), with one H on each top Ge atom; the site: 1; the bond: to *Ge (a back bond); the atom's end groups: X; the atom's bonds to the solid: 3)", "what_changes": "the halogen X", "here": "Cl"}], "method": {"slab": "The slab was cut from the bulk crystal, with 5 atomic layers and an H-capped back. The lowest layer and its H are held. For this record DFT relaxed all but the 24 held atoms of the slab's 84 (Ge₆₀H₂₃Cl), in a periodic cell of 12.00 by 11.31 Å at 90° (1.36 nm²) that is 25 Å high.", "dft": "Plane-wave PAW DFT, with a cutoff of 510 eV (around which the plane waves fade out), a 2×2 mesh of k-points shifted from Γ by 0.5 and 0.5 of a step, Gaussian smearing of 0.01 eV and a dipole correction. Each gas is one molecule in a box, at the same cutoff. Structures were converged on r²SCAN+rVV10's own forces, to 0.03 eV/Å unless a doubt says otherwise, by our optimiser, in which a learned potential only chooses the next point. Each energy is then a single point with a search for lower electronic states, magnetic ones included. The values in HSE06-D3(BJ), rev-vdW-DF2, RPBE and ωB97M-V are such single points on r²SCAN+rVV10's structures, and not those methods' own minima or saddles. RPBE has no dispersion term, so can put a state that dispersion binds, as it does a large adsorbed molecule, far too high.", "search": "Paths were searched with the potential PET-MAD (PET-MAD-S 1.6, learned from r²SCAN without spin), with D3(BJ) added. From 1 choice of reacting atoms it relaxed 80 poses with the bonds half made, tried to climb from 16 of them to saddles, and drove the bonds from 26 other starts, and found 0 paths. A path, or another reaction altogether, may exist. Beside those counts, a second search from 40 new starts, with another learned potential, offered DFT no further path. Paths that begin after some other reaction were refused. That was so for 14 of the first search's tries, so another reaction may come first. Products with no other broken bond were also sought from every side of the bond. A further try sought open lines along which to lead the etchant to the bond, but none looked promising in PET-MAD, so DFT followed none.", "zero_point_terms": "They are harmonic, from the vibrations of 13 atoms at and around the reacting bonds, with all the others held.", "warnings": "The optimiser's points go through the program's interface for dynamics, which can warn of a trajectory's energy whenever the search jumps to an unrelated structure. A real change of electronic state at a given structure shows against its single point, and is then listed as a doubt."}, "known_errors": ["Where 17 saddles from the same search were set against experiments, mostly for small molecules on silicon and metals, r²SCAN+rVV10's energy from the gas was off by 0.38 eV on average (70% of their mean size), and too low in 16. Against seven measured activation energies of eliminations from silanes, halodisilanes and germanes in the gas, r²SCAN+rVV10 with zero-point terms was off by 0.18 eV on average (8%), and missed our mark on the changes between like reactions (0.28 eV off, or about 100% of their mean size). On those molecules ωB97M-V (7%) and CCSD(T) (5%) met our marks. The highest step of one atom's removal didn't predict the measured activation energies of eight whole etches of Si and SiO₂, and missed our mark. Three of those, all by halogens or their atoms, had a stage for which no path to a stable product was found, and the other five were off by 0.8 eV on average (about 80%).", "In a random 44 steps with a whole barrier, a harder search from another seed moved that by a mean 0.04 eV (3%), and lowered no highest saddle by over 0.05 eV, but in two it found only a barrier 0.3 or 0.5 eV (5 or 48%) higher. Of eight with a partial or stray path, it lowered one by 1.05 eV (75% of those barriers' mean). Of 11 with no barrier, it gave a saddle in one. ", "Energies are electronic ones, extrapolated to no smearing, with no zero-point, thermal or entropy terms and no spin–orbit coupling. They hold for this slab and coverage, and the slab's size wasn't varied for this case."], "doubts": ["In this step both of the molecule's halves form new bonds. A step in which one atom is taken and the rest escapes as a radical wasn't searched, and may be easier."], "reacting_bonds": {"mechanism_searched": "The reacting Ge atom gains Cl, and the Ge atom from which it parts gains Cl.", "where_the_product's_search_began": "directly", "bonds_to_form": ["Ge49–Cl85", "Ge45–Cl86"], "bonds_to_break": ["Cl85–Cl86", "Ge49–Ge45"]}, "outcome": "No path for this step was found, so the barrier is unknown. The search ended thus: “The search with the potential found no path.” The product is the lowest that a separate search with the potential found, relaxed by DFT.", "values": [{"quantity": "barrier", "definition": "No path was found.", "eV": null}, {"quantity": "reaction energy", "definition": "The energy of the surface after the step less that of the reactants apart. It's negative where the step releases energy.", "eV": {"r²SCAN+rVV10": -2.19, "HSE06-D3(BJ)": -2.08, "rev-vdW-DF2": -2.06, "RPBE": -1.53, "ωB97M-V": -2.13}, "agreement": "The slab's 4 methods with dispersion agree on the sign, and span 0.13 eV, or 6% of r²SCAN+rVV10's value. RPBE, without dispersion, has the same sign as r²SCAN+rVV10.", "zero_point_term_to_add_eV": {"r²SCAN+rVV10": 0.04}}], "states": {"about": "All of these are r²SCAN+rVV10's, unless a key names another method. An atom's number is its place in the cell, and a bonded neighbour is any atom within about 1.3 times the sum of the covalent radii, which at a saddle can be a mere contact. Energies count from the surface before the step, with any arriving gas far away. Stiff vibrations are the harmonic ones above 1300 cm⁻¹, of the atoms around the reacting bonds alone. Bader's charges are left out where their basins were doubtful, and on a slab with covalent bonds between like atoms, where their signs can mislead. Löwdin's are on another scale, and are too positive by the electrons that their orbitals miss, as their mean shows. A slab's gap and edges are those of the whole thin slab at its k-points, surface states and underside included, so they aren't the material's own. Those points omit Γ, so they can overstate even the slab's gap, and serve only to compare states. Where a molecule has no bound empty level, its LUMO is a state of its box. The dipole is the whole cell's, and is positive where its positive end is on top.", "in_order": [{"state": "the surface before the step", "is": "a minimum", "lengths_Å": {"Ge49–Ge45": 2.44}, "stiff_vibrations_per_cm": [2050, 2052], "bonded_neighbours_Å": {"Ge45": "Ge49 2.44, Ge37 2.45, Ge39 2.45, Ge28 2.45", "Ge49": "Cl84 2.21, Ge57 2.43, Ge55 2.43, Ge45 2.44"}, "loewdin_charges_e": {"Ge45": 0.01, "Ge49": 0.31, "mean of all atoms": 0.03}, "gap_eV": {"r²SCAN+rVV10": 2.13, "HSE06-D3(BJ)": 2.49}, "band_edges_from_the_vacuum_eV": {"r²SCAN+rVV10": {"highest_filled": -5.2, "lowest_empty": -3.07}, "HSE06-D3(BJ)": {"highest_filled": -5.37, "lowest_empty": -2.89}}, "dipole_e_Å": -0.17}, {"state": "the arriving gas", "is": "a molecule of Cl₂", "lengths_Å": {"Cl85–Cl86": 1.99}, "bonded_neighbours_Å": {"Cl85": "Cl86 1.99", "Cl86": "Cl85 1.99"}, "loewdin_charges_e": {"Cl85": 0.05, "Cl86": 0.05, "mean of all atoms": 0.05}, "homo_lumo_gap_eV": {"r²SCAN+rVV10": 3.47, "HSE06-D3(BJ)": 4.75}}, {"state": "the surface after the step", "is": "a minimum", "energy_eV": -2.19, "lengths_Å": {"Ge49–Cl85": 2.2, "Ge45–Cl86": 2.21, "Cl85–Cl86": 5.1, "Ge49–Ge45": 4.91}, "stiff_vibrations_per_cm": [2038, 2039], "bonded_neighbours_Å": {"Ge45": "Cl86 2.21, Ge37 2.42, Ge39 2.42, Ge28 2.43", "Ge49": "Cl84 2.18, Cl85 2.20, Ge55 2.50, Ge57 2.50", "Cl85": "Ge49 2.20", "Cl86": "Ge45 2.21"}, "loewdin_charges_e": {"Ge45": 0.27, "Ge49": 0.57, "Cl85": -0.27, "Cl86": -0.24, "mean of all atoms": 0.03}, "gap_eV": {"r²SCAN+rVV10": 1.91, "HSE06-D3(BJ)": 2.31}, "band_edges_from_the_vacuum_eV": {"r²SCAN+rVV10": {"highest_filled": -5.69, "lowest_empty": -3.77}, "HSE06-D3(BJ)": {"highest_filled": -5.87, "lowest_empty": -3.57}}, "dipole_e_Å": -0.54}]}, "structures": {"about": "Positions in Å of the reacting groups and the atoms that hold them, with the vacuum along +z. The minima and saddles are r²SCAN+rVV10's. The slab is periodic in its plane, so two bonded atoms may be printed a cell apart.", "the surface before the step": "Ge28 6.00 1.41 11.22; Ge37 3.99 -1.42 13.24; Ge39 8.01 -1.42 13.24; Ge45 6.00 -0.02 13.21; Ge49 6.00 1.49 15.12; Ge55 3.97 2.84 15.19; Ge57 8.03 2.84 15.19; Cl84 6.00 0.25 16.94", "the surface after the step": "Ge28 6.00 1.45 11.21; Ge37 3.93 -1.49 13.13; Ge39 8.07 -1.49 13.13; Ge45 6.00 -0.25 12.95; Ge49 6.00 2.92 16.69; Ge55 3.83 3.17 15.47; Ge57 8.17 3.17 15.47; Cl84 6.00 1.23 18.06; Cl85 6.00 4.52 18.20; Cl86 6.00 0.53 15.02"}, "run_times": ["r²SCAN+rVV10 relaxation, with the learned potential PET-MAD choosing the steps, 8 runs (84 to 86 atoms): 64 to 304 s each on 16 vCPUs (AMD EPYC, Intel Xeon).", "r²SCAN+rVV10 single point, with a search for lower electronic states, 11 runs (84 to 86 atoms): 135 to 328 s each on 16 vCPUs (AMD EPYC 9755, Intel Xeon, Intel Xeon 6975P-C).", "search for the step's paths with the learned potential PET-MAD and D3(BJ), 2 runs (86 atoms): 2,813 to 2,939 s each on 16 vCPUs (AMD EPYC, Intel Xeon).", "starts for a second search with the learned potential PET-MAD and D3(BJ), 2 runs (86 atoms): 310 to 327 s each on 8 vCPUs (AMD EPYC, Intel Xeon).", "searches for saddles and their ends with a learned potential, and not DFT, 2 runs (86 atoms): 51 to 168 s each on one shared H100.", "search for the lowest product with the learned potential PET-MAD and D3(BJ) (86 atoms): 317 s on 16 vCPUs (AMD EPYC).", "r²SCAN+rVV10 relaxation of a molecule in the DFT code, with the learned potential PET-MAD choosing the steps (2 atoms): 10 s on 8 vCPUs (AMD EPYC).", "r²SCAN+rVV10 single point of a molecule in the DFT code, with a search for lower electronic states (2 atoms): 13 s on 8 vCPUs (AMD EPYC).", "rev-vdW-DF2 single point of a molecule in the DFT code, with a search for lower electronic states (2 atoms): 9 s on 8 vCPUs (AMD EPYC).", "RPBE single point of a molecule in the DFT code, with a search for lower electronic states (2 atoms): 5 s on 8 vCPUs (AMD EPYC).", "HSE06-D3(BJ) single point of a molecule in the DFT code, with a search for lower electronic states (2 atoms): 9 s on 8 vCPUs (AMD EPYC).", "ωB97M-V single point of a molecule in the DFT code, with a search for lower electronic states (2 atoms): 19 s on 8 vCPUs (AMD EPYC).", "rev-vdW-DF2 single point, with a search for lower electronic states, 3 runs (84 to 86 atoms): 90 to 113 s each on 16 vCPUs (AMD EPYC, Intel Xeon).", "RPBE single point, with a search for lower electronic states, 3 runs (84 to 86 atoms): 77 to 205 s each on 16 vCPUs (AMD EPYC, AMD EPYC 9755, Intel Xeon).", "HSE06-D3(BJ) single point, with a search for lower electronic states, 3 runs (84 to 86 atoms): 21 to 25 s each on one H100.", "ωB97M-V single point, with a search for lower electronic states, 2 runs (84 to 86 atoms): 54 to 56 s each on one H100.", "r²SCAN+rVV10 force constants by finite differences in the DFT code, 6 runs (84 to 86 atoms): 1,399 to 2,859 s each on 16 vCPUs (AMD EPYC 9755, Intel Xeon 6975P-C, Intel Xeon Platinum 8488C).", "r²SCAN+rVV10 force constants by finite differences in the DFT code (2 atoms): 23 s on 8 vCPUs (AMD EPYC).", "single points on a second search's paths with the learned potential PET-MAD and D3(BJ) (86 atoms): 37 s on 4 vCPUs (Intel Xeon).", "r²SCAN+rVV10 search for saddles and their ends in the DFT code, with the learned potential PET-MAD choosing the steps (86 atoms): 7,097 s on 16 vCPUs (Intel Xeon).", "rev-vdW-DF2 single points on 3 structures in the DFT code, with a search for lower electronic states (86 atoms): 384 s on 16 vCPUs (Intel Xeon).", "RPBE single points on 3 structures in the DFT code, with a search for lower electronic states (86 atoms): 328 s on 16 vCPUs (AMD EPYC).", "HSE06-D3(BJ) single points on 3 structures in the DFT code, with a search for lower electronic states (86 atoms): 94 s on one H100.", "search for open lines to the bond with the learned potential PET-MAD and D3(BJ) (86 atoms): 261 s on 16 vCPUs (Intel Xeon).", "search for an intact product with the learned potential PET-MAD and D3(BJ) (86 atoms): 468 s on 16 vCPUs (AMD EPYC)."]}